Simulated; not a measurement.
{"formula": "ZrO2", "space_group": "P2_1/c", "property": "point defect", "of": {"defect": "Mg on Zr's site"}, "method": {"name": "HSE06 supercell at one k-point, with the atoms relaxed from where r²SCAN left them after a search in PBEsol, and corrected for its size, with r²SCAN's changes of energy in a larger supercell of 144 atoms", "program": "VASP 6.6.1, with our DFT code for the band gap and the permittivities, and pydefect 0.10.1 for the correction", "known_error": "This sort of defect wasn't checked systematically, but donors' levels deeper than 0.1 eV were 0.3 eV from measured ones on average, and anion vacancies' 0.5 eV; those tests had no larger supercell and no relaxation in the hybrid. This method failed a later check on impurities of many sorts, though it would have passed without the cases in Ge. It missed 11 of 52 measured levels, and we allowed at most a fifth. With each missed one put at a band edge, it was off by 17% of the gap on average, and a guess of mid-gap by 24%. That leaves out 54 more, which it hadn't settled or hadn't been run for. Of the 33 in hosts other than Ge it missed 2, and was off by 9%, against that guess's 24%."}, "notes": ["Charges from +2 to −2 were calculated, in a supercell of 72 atoms whose images lie 9.6 Å apart. There, at one mean-value k-point, away from Γ, VASP relaxed 54 defect structures with PBEsol, and then, with r²SCAN, the best at each charge that the defect held. A relaxation stops, often at its first step in the second functional, once it is predicted to gain under 4 meV more in the first or 8 meV in the second, and that gain is counted. One that runs out of steps may have up to 50 meV left. The size correction (after Kumagai and Oba) uses a static permittivity of 17 to 23 by axis.", "This Mg has no valence electron left to give once the defect's charge is −2, so at 0 and +2 the further holes are on the host's atoms. Only the nearest neighbours are listed, so longer bonds may be left out.", "The remaining notes are on the crystal's structure and ground state.", "The gap in r²SCAN is typically 20 to 30% too narrow, by our tests."], "caution": "Some of these results are doubtful; see the notes after them.", "structure": {"cell": {"a": 5.154, "b": 5.225, "c": 5.332, "beta": 99.41}, "sites": [["Zr", "4e", 0.2239, 0.0422, 0.2903], ["O", "4e", 0.0503, 0.7427, 0.5222], ["O", "4e", 0.4313, 0.1674, 0.6551]], "relaxed_in": "r²SCAN", "starting_structure": "a measured one from the Crystallography Open Database"}, "values": {"host_band_gap_eV": 5.26, "stable_charges": null, "transition_levels": [{"charges": "+2/+1", "above_valence_band_eV": null, "below_conduction_band_eV": null}, {"charges": "+1/0", "above_valence_band_eV": null, "below_conduction_band_eV": null}, {"charges": "0/-2", "above_valence_band_eV": 1.37, "below_conduction_band_eV": 3.89}]}, "ground_state": {"method": "r²SCAN", "program": "our DFT code", "energy_above_hull_meV_per_atom": 0, "magnetic_order": "none"}, "notes_on_the_results": {"notes": ["VASP then relaxed the perfect cell and six of the defect's structures in HSE06, on the same lattice. The perfect cell's atoms moved by up to 0.01 Å, which gained 0.03 eV, and the defect's structures were given the same moves beforehand. The valence-band top is the perfect cell's highest level, moved by r²SCAN's step from its k-point to the true top. The gap of 5.26 eV is HSE06's by our DFT code on r²SCAN's structure, plus the 0.05 eV by which relaxing widened it at the cell's k-point.", "The study in r²SCAN has these doubts. At a charge of +1, but for the move of the valence-band top to HSE06's, holes are bound hardly more deeply than in the perfect crystal, if at all, and may lie on the host. So that charge isn't counted. Whether a charge more positive than 0 is stable isn't known, since that turns on an energy that this method can't give. The hybrid started only from its structures, so a level beside a charge of +1 isn't settled here either.", "With r²SCAN, VASP also relaxed the states that are stable or nearly so in a larger supercell, of 144 atoms whose images lie 12.5 Å apart, and corrected them likewise. That changed their energies by +0.04 eV at +1, +0.07 eV at 0, +0.02 eV at −1 and +0.06 eV at −2. HSE06 wasn't run in that cell, and its energies at those charges are given the same changes.", "As the Fermi level rises through the gap, the defect's charge seems to go from +2 to +1, then 0, then −2. (+2/+1) isn't settled, and came out 0.34 eV above the valence-band top and 4.92 eV below the conduction-band bottom. (+1/0) isn't settled, and came out 0.98 eV above the valence-band top and 4.28 eV below the conduction-band bottom. (0/−2) lies 1.37 eV above the valence-band top and 3.89 eV below the conduction-band bottom. It takes more than one electron at once (negative U), and there the charge −1 lies 0.32 eV higher.", "Counting from the valence-band top, the study from r²SCAN's energies, in HSE06's gap of 5.21 eV on r²SCAN's structure, has (+1/0) at 0.91 eV; (0/−2) at 1.26 eV. Not all of that study's levels are settled.", "At a charge of −2, it has 7 O at 2.04 to 2.48 Å, where Zr had 7 O at 2.05 to 2.27 Å. At a charge of 0, it has 7 O at 2.06 to 2.39 Å, where Zr had 7 O at 2.05 to 2.27 Å, and one O atom has moved 0.8 Å off its site, and two O have formed a bond of 1.48 Å. At a charge of +1, with one unpaired electron and 90% of the atoms' spin on two O, it has 7 O at 2.03 to 2.45 Å, where Zr had 7 O at 2.05 to 2.27 Å, and lies 0.5 Å off the site, and one O atom has moved 1.3 Å off its site, and two O have formed a bond of 1.32 Å. At a charge of +2, it has 6 O at 2.03 to 2.35 Å, where Zr had 7 O at 2.05 to 2.27 Å (of which 1 O is now 2.88 Å away), and lies 0.3 Å off the site, and 2 O atoms have moved 1.1 Å off their sites, and two O have formed a bond of 1.41 Å.", "The defect's own relaxation in HSE06 gained 0.88 eV at +2, 0.09 eV at +1, 0.03 eV at 0, 0.02 eV at −1 and 0.01 eV at −2.", "The following capture's numbers are only for information, and aren't settled, since one of its two states isn't counted as stable. At a charge of 0 the defect can capture an electron from the conduction-band bottom, which frees 3.57 eV. The atoms then move, by 5.4 amu^½ Å in mass-weighted distance, and give 3.64 eV to phonons, which is more than that, so it gives off no light. Of that relaxation, 0.27 eV is the correction for the cell's size, mostly for the ions' polarisation beyond it. The motion and its forces are only those within the cell. By the forces that set off that motion, the phonons' mean energy is 41 meV, and so the Huang–Rhys factor is 88. The two states' parabolas cross 0.00 eV up, which is the classical barrier to capture without light. Any error in HSE06's gap passes into these energies. This capture is at the level (0/−1), 1.69 eV above the valence-band top and 3.57 eV below the conduction-band bottom. That isn't among the levels above, since the state at a charge of −1 misses being stable by 0.32 eV where it comes nearest. In that state, with one unpaired electron and 78% of the atoms' spin on one O, it has 6 O at 2.02 to 2.24 Å, where Zr had 7 O at 2.05 to 2.27 Å (of which 1 O is now 2.58 Å away).", "HSE06 often makes so wide a gap too narrow, by a few tenths of an eV or, in the widest, by over 2 eV, so levels may lie further from one edge or both than is given, and one just inside the true gap may be missed.", "This defect has no settled list of stable charges in HSE06, so the functionals aren't compared on those, or on whether it has donor or acceptor levels. The one level that can be compared is (0/−2): r²SCAN and HSE06 put it 24% and 26% of the way up their gaps, and differ by 2% of the gap. Levels that aren't settled in HSE06 are left out of this comparison, and the functionals may differ more on those. These results aren't independent: the hybrid starts from r²SCAN's structures and spins and tries no other charge, and r²SCAN takes HSE06's band edges. The defect wasn't calculated in DD-RSH-CAM.", "Across a series of dopants on Zr's site in this crystal, r²SCAN, HSE06 and DD-RSH-CAM mostly agree on the trend of the levels that all three give as values. Among 13 dopants, 30 pairs of those levels have the same charges and lie at least 5% of the gap apart in some functional, and all three put 29 of these pairs in the same order. That leaves out any level that one of them doesn't settle, on which they may agree less. On whether a dopant can turn positive, negative, both or neither anywhere in the gap, they agree for 10 of the 10 whose stable charges all three give."]}, "run_times": {"this_property": ["Our DFT code, r²SCAN single point (12 atoms, 72 k-points): 8 s on 4 vCPUs (AMD EPYC).", "Our DFT code, HSE06 single point with band energies (12 atoms, 40 k-points, bands at 5 k-points): 29 s on 16 vCPUs (AMD EPYC).", "Our DFT code, r²SCAN single point with band energies (12 atoms, 126 k-points, bands at 4 k-points): 7 s on 4 vCPUs (AMD EPYC).", "Our DFT code, r²SCAN DFPT Γ-point phonons, permittivity and Born charges with their ground state (12 atoms, 72 k-points, further k-points of its own for the field's response): 28 s on 16 vCPUs (Intel Xeon).", "pydefect, finite-size charge corrections, 57 runs: 2 to 5 s each on 4 vCPUs (AMD EPYC), summing to 2.2 min.", "Its runs, timed or not, include those on the perfect crystal, and the semilocal search for the defect's structures."]}}